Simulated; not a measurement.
{"material": "amorphous SiO₂/largely crystalline HfO₂ with an oxide layer of 75% Ge and 25% Pr", "family": "dipole layers between amorphous silica and largely crystalline hafnia", "design": {"dopant": "Ge", "codopant": "Pr", "share": 25}, "added_cations_1e14_per_cm2": {"Ge": 5.44, "Pr": 1.81}, "method": "Learned potentials made this structure. NEP89 quenched the two films, and PET-MAD relaxed them, and then, with every mass set to 25 u, melted the middle of the stack at 5000 K, held it at 3200 K for 4.5 ps, cooled it to 1400 K in 9 ps and then to 100 K, and relaxed it. r²SCAN in our DFT code at 500 eV (PAW, Γ point, dipole correction) then relaxed it for up to 12 steps, towards 0.12 eV/Å. Atoms tagged 0 stayed where the potentials put them, and those tagged 2 moved as one body. The undoped stacks' and crystalline oxides' values were calculated beforehand in our DFT code, with the same PAW files. A threshold shift is the vacuum step of a blank, which is the same stack with a layer of HfO₂, less this stack's. The learned potential is poor for open 4f shells, so it melted La in place of Pr, and only the DFT relaxation tells the two apart. There Pr is trivalent, with its 4f electrons held in the core, so their levels are left out of the gap.", "check_against_measurements": "This method missed its check: for six elements, differences between mean shifts were 0.32 V off, where 0.25 was allowed and predicting no change gives 0.44. That supports a large change's direction, and not its size. The other quantities are unchecked. No measured shift was compared for Ge. No measured shift was compared for Pr.", "limits": "There is no silicon channel, gate metal or fixed charge, and the layer was put at the interface by hand. The potentials have no explicit long-range electrostatics. PET-MAD's energies favour large dipoles more than r²SCAN's do, so it probably exaggerates differences between layers. The slab's free faces can set its gap. The melt's height is fixed by an assumed volume for each oxide, which the added thickness mostly repeats.", "note": "This is one small glass. Its step scatters from glass to glass by 0.6 to 1.2 V, depending on the layer, so only the mean of many is a prediction. A state's shares are as our DFT code divides it among the atoms, and another division would give other shares.", "caution": "Some of these results are doubtful; see the notes after them.", "zero_of_the_shifts": "The blank only adds HfO₂ to HfO₂, which should shift nothing, yet its vacuum step lies 0.26 ± 0.05 V from that of the stack with no layer, for an unknown cause. So the zero of these shifts is unsure by about that much, and those from the blank were mostly more negative than the measured ones. This layer's mean shift is negative from the blank and positive from the stack with no layer, so the calculation doesn't show which way it moves a threshold.", "threshold_shift_of_all_cells_V": {"mean": -0.194, "standard_error": 0.071, "cells": 126, "mean_from_the_stack_with_no_layer": 0.079}, "r2SCAN": {"vacuum_step_hafnia_less_silica_eV": -0.907, "slab_gap_eV": 3.87, "highest_filled_state_shares": {"O": 0.96, "Si": 0.0, "Hf": 0.02, "Ge": 0.02, "Pr": 0.0}, "lowest_empty_state_shares": {"O": 0.62, "Si": 0.03, "Hf": 0.04, "Ge": 0.28, "Pr": 0.03}, "threshold_shift_V": -0.432, "largest_force_left_eV_per_angstrom": 0.304, "dopants": {"Ge": {"effective_coordination_number": 3.96, "oxygen_bond_angstrom": 1.765, "share_of_its_oxygens_on_Si": 0.17, "share_of_its_oxygens_on_Hf": 0.5}, "Pr": {"effective_coordination_number": 5.85, "oxygen_bond_angstrom": 2.456, "share_of_its_oxygens_on_Si": 0.21, "share_of_its_oxygens_on_Hf": 0.71}}, "Si_O_Si_bridges": 46, "oxygens_on_one_Si": 4, "O_O_bonds": 0}, "structure_from_the_learned_potentials": {"cell_angstrom": [10.5, 10.5, 30.0], "elements": "O Si O O O O Si O O O Si O O O Si O O Si O Si O Si O O O Si O Si Si O Si Si O O O O Si O O O O O Si O O O O O Si Si Si Si O O O O O O O O Si O O Si Si Si O O Si O Si O Hf O O O Hf Hf Hf O O O Hf Hf O O O Hf Hf O O Hf O O O O Hf O O Hf Hf Hf O O O O O O Hf O Hf O O O O O Hf O Hf Hf O Hf O Hf O O O O O O Hf O Hf O O O O O Hf Hf O O O O O Ge O O Ge Ge O O O O Ge O O O O Pr O Pr O Ge Ge O O", "tags": "10101111011001011011101010001011110111000010000100101010010000010110110022222221112212211212111112211222112221112121212121212121221122121211121111111111111111111111111", "positions_angstrom": [[6.013, 9.846, 13.009], [9.276, 6.598, 9.154], [1.032, 10.327, 10.21], [2.996, 5.014, 5.437], [6.952, 1.429, 11.759], [7.723, 7.931, 12.403], [0.278, 5.668, 12.545], [9.052, 0.205, 10.837], [1.563, 6.036, 7.168], [8.587, 6.286, 10.583], [0.037, 0.655, 11.208], [9.256, 2.443, 7.722], [2.486, 1.594, 9.162], [1.514, 2.322, 20.814], [8.118, 1.306, 7.611], [7.051, 8.863, 15.394], [3.871, 5.561, 12.452], [5.619, 5.34, 8.708], [3.072, 0.448, 11.65], [2.603, 0.257, 10.088], [7.274, 8.535, 18.538], [3.418, 9.474, 7.691], [1.374, 4.824, 13.412], [8.483, 7.932, 8.636], [6.721, 9.618, 10.526], [4.455, 5.193, 6.14], [5.246, 6.572, 5.778], [1.819, 4.564, 6.505], [3.993, 2.151, 14.622], [4.248, 5.209, 7.798], [2.215, 0.166, 13.019], [0.92, 3.565, 10.591], [9.17, 2.61, 16.162], [0.233, 4.945, 11.108], [0.328, 7.123, 9.101], [5.239, 7.658, 11.614], [6.408, 8.762, 11.881], [2.403, 3.622, 11.317], [0.644, 3.569, 9.009], [4.739, 2.2, 7.854], [10.146, 8.079, 6.727], [4.772, 8.794, 7.116], [8.047, 6.367, 12.107], [6.522, 4.073, 8.189], [7.016, 1.912, 6.577], [3.622, 9.763, 9.294], [6.17, 6.789, 8.236], [3.508, 3.477, 13.863], [5.922, 2.996, 7.098], [5.887, 7.631, 6.863], [7.495, 0.555, 10.488], [8.675, 8.676, 7.21], [10.035, 8.509, 14.429], [8.685, 10.321, 7.259], [0.132, 2.264, 11.112], [0.257, 4.085, 6.402], [2.465, 3.141, 7.026], [0.864, 7.172, 12.553], [2.119, 8.528, 7.544], [7.323, 1.287, 9.026], [10.026, 3.853, 7.855], [3.101, 0.407, 6.958], [5.366, 3.873, 5.838], [5.216, 6.028, 11.681], [0.922, 7.451, 7.607], [6.554, 0.869, 13.26], [6.659, 5.56, 12.272], [9.201, 5.213, 8.256], [2.809, 4.359, 12.736], [5.182, 5.324, 10.233], [3.167, 1.871, 7.706], [7.318, 8.254, 6.373], [9.74, 2.408, 23.033], [8.385, 9.412, 24.494], [3.134, 5.908, 24.503], [8.384, 5.908, 24.495], [9.752, 5.907, 23.026], [7.083, 4.156, 24.132], [9.752, 9.409, 23.025], [9.546, 5.948, 20.853], [4.187, 0.705, 18.78], [7.045, 9.316, 20.811], [1.838, 7.658, 24.133], [7.09, 7.659, 24.125], [4.278, 5.681, 20.885], [8.326, 0.672, 22.543], [5.935, 2.41, 24.561], [0.242, 2.429, 19.272], [8.368, 7.779, 20.31], [3.076, 4.15, 22.552], [1.562, 0.966, 18.669], [1.83, 0.66, 24.14], [9.394, 4.264, 18.784], [4.187, 9.557, 20.915], [5.692, 6.625, 17.185], [7.145, 6.107, 20.068], [5.574, 9.588, 19.366], [0.682, 2.408, 24.563], [5.605, 4.156, 22.748], [5.55, 2.384, 18.33], [2.865, 4.043, 20.447], [4.5, 5.908, 23.031], [0.356, 4.156, 22.75], [5.944, 5.913, 24.553], [9.097, 10.23, 16.476], [9.244, 2.459, 20.826], [3.089, 7.66, 22.549], [5.604, 0.662, 22.749], [4.488, 2.41, 23.04], [2.266, 6.808, 18.297], [2.875, 0.744, 20.396], [6.53, 3.616, 19.745], [5.946, 9.407, 24.555], [4.753, 7.595, 19.385], [5.615, 7.66, 22.737], [9.519, 0.727, 18.927], [7.083, 0.661, 24.132], [6.573, 0.963, 19.51], [4.5, 9.41, 23.033], [0.32, 9.609, 18.684], [3.126, 2.411, 24.521], [3.018, 7.575, 20.363], [8.327, 4.149, 22.544], [8.212, 4.328, 20.435], [0.693, 5.912, 24.557], [1.862, 9.238, 19.974], [3.134, 9.411, 24.505], [4.088, 2.354, 20.915], [0.356, 0.663, 22.75], [3.075, 0.672, 22.554], [5.434, 5.574, 19.149], [1.203, 9.326, 17.012], [1.832, 4.155, 24.139], [8.377, 2.41, 24.512], [5.156, 9.278, 17.293], [0.367, 7.659, 22.74], [1.436, 4.02, 18.944], [8.34, 7.66, 22.539], [8.235, 0.521, 20.487], [0.42, 5.84, 19.047], [9.586, 9.451, 20.859], [0.692, 9.406, 24.556], [1.75, 5.966, 20.604], [0.527, 5.546, 16.865], [2.161, 7.248, 15.267], [8.164, 1.208, 16.01], [5.344, 1.718, 13.87], [8.51, 7.194, 16.549], [5.335, 5.19, 16.112], [1.164, 8.012, 14.072], [6.728, 1.531, 16.944], [2.37, 9.185, 13.63], [2.798, 1.038, 14.274], [6.542, 5.112, 14.928], [6.543, 8.172, 16.945], [9.218, 5.723, 13.093], [3.575, 5.178, 16.184], [0.627, 0.363, 12.709], [4.082, 2.119, 16.222], [3.124, 10.4, 16.742], [9.967, 7.71, 18.951], [8.616, 4.784, 16.205], [7.81, 0.946, 14.275], [8.823, 8.679, 15.659], [2.16, 6.163, 16.639], [4.118, 4.012, 18.868], [6.137, 4.233, 17.401]]}, "structure_after_r2SCAN": {"cell_angstrom": [10.5, 10.5, 30.0], "elements": "O Si O O O O Si O O O Si O O O Si O O Si O Si O Si O O O Si O Si Si O Si Si O O O O Si O O O O O Si O O O O O Si Si Si Si O O O O O O O O Si O O Si Si Si O O Si O Si O Hf O O O Hf Hf Hf O O O Hf Hf O O O Hf Hf O O Hf O O O O Hf O O Hf Hf Hf O O O O O O Hf O Hf O O O O O Hf O Hf Hf O Hf O Hf O O O O O O Hf O Hf O O O O O Hf Hf O O O O O Ge O O Ge Ge O O O O Ge O O O O Pr O Pr O Ge Ge O O", "tags": "10101111011001011011101010001011110111000010000100101010010000010110110022222221112212211212111112211222112221112121212121212121221122121211121111111111111111111111111", "positions_angstrom": [[6.02, 9.824, 12.964], [9.276, 6.598, 9.154], [0.992, 10.347, 10.132], [2.996, 5.014, 5.437], [7.005, 1.419, 11.786], [7.72, 7.931, 12.32], [0.262, 5.694, 12.515], [9.034, 0.19, 10.751], [1.563, 6.036, 7.168], [8.546, 6.252, 10.542], [-0.003, 0.667, 11.136], [9.256, 2.443, 7.722], [2.486, 1.594, 9.162], [0.923, 2.086, 20.296], [8.118, 1.306, 7.611], [6.699, 8.411, 15.093], [3.833, 5.606, 12.405], [5.619, 5.34, 8.708], [2.993, 0.302, 11.658], [2.573, 0.237, 10.069], [6.652, 8.254, 18.102], [3.418, 9.474, 7.691], [1.364, 4.805, 13.336], [8.483, 7.932, 8.636], [6.685, 9.635, 10.482], [4.455, 5.193, 6.14], [5.246, 6.572, 5.778], [1.819, 4.564, 6.505], [3.974, 2.118, 14.492], [4.248, 5.209, 7.798], [2.084, 0.11, 13.003], [0.896, 3.588, 10.584], [9.392, 2.118, 16.443], [0.221, 4.98, 11.068], [0.328, 7.123, 9.101], [5.221, 7.666, 11.562], [6.399, 8.754, 11.825], [2.399, 3.641, 11.237], [0.644, 3.569, 9.009], [4.739, 2.2, 7.854], [10.146, 8.079, 6.727], [4.772, 8.794, 7.116], [8.035, 6.36, 12.068], [6.522, 4.073, 8.189], [7.016, 1.912, 6.577], [3.622, 9.763, 9.294], [6.17, 6.789, 8.236], [3.56, 3.42, 13.665], [5.922, 2.996, 7.098], [5.887, 7.631, 6.863], [7.477, 0.556, 10.48], [8.675, 8.676, 7.21], [9.671, 8.41, 14.288], [8.685, 10.321, 7.259], [0.109, 2.279, 11.102], [0.257, 4.085, 6.402], [2.465, 3.141, 7.026], [0.779, 7.216, 12.538], [2.119, 8.528, 7.544], [7.323, 1.287, 9.026], [10.026, 3.853, 7.855], [3.101, 0.407, 6.958], [5.366, 3.873, 5.838], [5.201, 6.041, 11.667], [0.922, 7.451, 7.607], [6.592, 0.818, 13.267], [6.638, 5.58, 12.269], [9.201, 5.213, 8.256], [2.797, 4.379, 12.653], [5.182, 5.314, 10.226], [3.167, 1.871, 7.706], [7.318, 8.254, 6.373], [9.13, 2.22, 22.645], [7.775, 9.223, 24.106], [2.524, 5.719, 24.116], [7.774, 5.719, 24.107], [9.143, 5.718, 22.639], [6.473, 3.967, 23.745], [9.142, 9.221, 22.637], [8.949, 5.77, 20.463], [3.63, 0.563, 18.448], [6.461, 9.119, 20.389], [1.228, 7.469, 23.746], [6.48, 7.47, 23.737], [3.662, 5.532, 20.502], [7.716, 0.483, 22.155], [5.325, 2.222, 24.174], [-0.39, 2.231, 18.654], [7.795, 7.581, 19.905], [2.466, 3.962, 22.164], [1.003, 0.741, 18.154], [1.22, 0.471, 23.753], [8.771, 4.127, 18.366], [3.601, 9.362, 20.536], [4.945, 6.529, 16.68], [6.553, 5.92, 19.698], [4.985, 9.416, 19.017], [0.072, 2.22, 24.175], [4.995, 3.967, 22.361], [5.081, 2.258, 18.024], [2.259, 3.824, 20.061], [3.89, 5.72, 22.643], [-0.253, 3.967, 22.362], [5.335, 5.725, 24.165], [8.601, 9.72, 16.484], [8.67, 2.282, 20.373], [2.479, 7.472, 22.161], [4.994, 0.474, 22.361], [3.878, 2.221, 22.652], [1.762, 6.554, 18.004], [2.26, 0.56, 20.007], [5.944, 3.39, 19.51], [5.336, 9.218, 24.167], [4.154, 7.447, 18.964], [5.005, 7.471, 22.349], [8.963, 0.467, 18.582], [6.473, 0.472, 23.744], [6.052, 0.728, 19.047], [3.89, 9.221, 22.645], [-0.219, 9.388, 18.196], [2.516, 2.222, 24.134], [2.413, 7.377, 19.98], [7.717, 3.961, 22.157], [7.635, 4.134, 20.073], [0.083, 5.723, 24.17], [1.285, 9.052, 19.564], [2.524, 9.223, 24.117], [3.492, 2.159, 20.554], [-0.254, 0.474, 22.362], [2.465, 0.483, 22.166], [4.833, 5.462, 18.803], [0.745, 9.067, 16.558], [1.222, 3.967, 23.752], [7.767, 2.222, 24.124], [4.598, 9.286, 16.857], [-0.243, 7.47, 22.352], [0.842, 3.838, 18.568], [7.73, 7.472, 22.152], [7.682, 0.331, 20.112], [-0.145, 5.653, 18.667], [8.979, 9.241, 20.498], [0.082, 9.217, 24.168], [1.125, 5.776, 20.262], [0.087, 5.267, 16.508], [1.904, 7.027, 15.097], [8.108, 0.941, 16.106], [5.341, 1.615, 13.852], [8.266, 6.602, 16.148], [4.843, 4.955, 15.802], [0.862, 8.009, 14.142], [6.711, 1.8, 16.74], [2.097, 9.255, 13.894], [2.709, 1.094, 14.15], [6.06, 4.593, 14.673], [5.808, 8.055, 16.558], [9.191, 5.692, 13.031], [3.088, 4.805, 15.914], [0.522, 0.327, 12.644], [3.976, 2.087, 16.095], [2.545, 10.41, 16.422], [9.404, 7.531, 18.55], [8.072, 4.308, 16.052], [7.826, 0.865, 14.322], [8.43, 8.189, 15.509], [1.723, 5.846, 16.367], [3.578, 3.823, 18.531], [5.695, 4.228, 17.224]]}, "notes_on_the_results": {"known_limit": "Where our DFT code holds a lanthanide's 4f shell in the core, it uses pslibrary's PAW files with an added f projector. That projector was set by agreement with VASP, so a repeat in VASP isn't wholly independent. "}, "run_times": ["melt and quench of 2 cells with the learned potential PET-MAD, 64 runs (167 atoms): 2,354 to 7,652 s each on 4 vCPUs (AMD EPYC, Intel Xeon).", "r²SCAN relaxation in our DFT code, 128 runs (167 atoms): 115 to 1,089 s each on 16 vCPUs (AMD EPYC, Intel Xeon).", "HSE06 single point in our DFT code, 4 runs (167 atoms): 449 to 905 s each on 16 vCPUs (AMD EPYC, Intel Xeon)."]}